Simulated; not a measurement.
{"formula": "BiZn2ScO6", "space_group": "R3", "property": "spin–orbit splittings at the band edges", "method": {"name": "r²SCAN with spin–orbit coupling", "program": "dft", "known_error": "In our tests on 11 semiconductors with no atom heavier than tellurium, r²SCAN's split-off energies were typically 5% under the measured ones (in Carrier and Wei, arXiv:cond-mat/0403409), while its gaps are usually too narrow, and its spin splittings have had only one test against measurement (Sakano et al., arXiv:1205.3005)."}, "notes": ["The bands, and so the gap, were made self-consistent with spin–orbit coupling, with no atom moved.", "The remaining notes are on the crystal's structure and ground state.", "The gap of an oxide of Zn, Cd, In or tetravalent Sn in r²SCAN is often half the real one."], "values": {"r²SCAN_gap_without_the_coupling_eV": 1.79, "r²SCAN_gap_with_the_coupling_eV": 1.8, "valence_top_at": "Γ", "conduction_bottom_at": "Γ", "valence_spin_splitting_meV": 5, "valence_spin_splitting_coefficient_α_eV_Å": "under 0.05", "conduction_spin_splitting_meV": 0, "conduction_spin_splitting_coefficient_α_eV_Å": "under 0.05"}, "structure": {"cell": {"a": 5.319, "c": 14.277}, "sites": [["Bi", "3a", 0, 0, 0], ["Zn", "3a", 0, 0, 0.2152], ["Zn", "3a", 0, 0, 0.7145], ["Sc", "3a", 0, 0, 0.497], ["O", "9b", 0.0047, 0.3064, 0.5977], ["O", "9b", 0.0034, 0.6976, 0.0974]], "relaxed_in": "r²SCAN", "starting_structure": "a calculated one from the Alexandria database"}, "ground_state": {"method": "r²SCAN", "program": "dft", "energy_above_hull_meV_per_atom": 32, "magnetic_order": "none"}, "notes_on_the_results": {"notes": ["Without the coupling, neither edge is a threefold level that lies clear of the other bands, so no split-off energy is given.", "Spins at the valence edge: the band's two branches lie 4.6 meV apart. The edge lies 0.055 Å⁻¹ from Γ, where time reversal makes them meet, and under 1 meV higher than the band there. Near Γ they have no splitting that is linear in k, or one with a coefficient under 0.05 eV Å. The fit gives about 0.037, which is too small to be resolved here.", "Spins at the conduction edge: the band's two branches lie within 1 meV of each other. Near Γ they have no splitting that is linear in k, or one with a coefficient under 0.05 eV Å. The fit gives about 0.037, which is too small to be resolved here."]}, "run_times": {"this_property": ["r²SCAN+SOC single point with band energies (10 atoms, 98 k-points, with a search for the band edges over many further k-points): 16 s on 16 vCPUs (AMD EPYC)."]}}